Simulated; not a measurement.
{"material": "amorphous SiO₂/largely crystalline HfO₂ with an oxide layer of 75% Ba and 25% Yb", "family": "dipole layers between amorphous silica and largely crystalline hafnia", "design": {"dopant": "Yb", "codopant": "Ba", "share": 75}, "added_cations_1e14_per_cm2": {"Ba": 5.44, "Yb": 1.81}, "method": "Learned potentials made this structure. NEP89 quenched the two films, and PET-MAD relaxed them, and then, with every mass set to 25 u, melted the middle of the stack at 5000 K, held it at 3200 K for 4.5 ps, cooled it to 1400 K in 9 ps and then to 100 K, and relaxed it. r²SCAN in VASP at 420 eV (PAW, Γ point, dipole correction) then relaxed it for up to 12 steps, towards 0.12 eV/Å. Atoms tagged 0 stayed where the potentials put them, and those tagged 2 moved as one body. A threshold shift is the vacuum step of a blank, which is the same stack with a layer of HfO₂, less this stack's. The learned potential is poor for open 4f shells, so it melted Lu in place of Yb, and only the DFT relaxation tells the two apart. There Yb is trivalent, with its 4f electrons held in the core, so their levels are left out of the gap. Our DFT code has no PAW file of Eu, Gd or Yb with 4f in the core, so VASP calculated these cells. The undoped ones are our DFT code's.", "check_against_measurements": "This method missed its check: for six elements, differences between mean shifts were 0.32 V off, where 0.25 was allowed and predicting no change gives 0.44. That supports a large change's direction, and not its size. The other quantities are unchecked. No measured shift was compared for Ba. No measured shift was compared for Yb.", "limits": "There is no silicon channel, gate metal or fixed charge, and the layer was put at the interface by hand. The potentials have no explicit long-range electrostatics. PET-MAD's energies favour large dipoles more than r²SCAN's do, so it probably exaggerates differences between layers. The slab's free faces can set its gap. The melt's height is fixed by an assumed volume for each oxide, which the added thickness mostly repeats.", "note": "This is one small glass. Its step scatters from glass to glass by 0.6 to 1.2 V, depending on the layer, so only the mean of many is a prediction. A state's shares are of its weight inside VASP's PAW spheres, and another division would give other shares.", "zero_of_the_shifts": "The blank only adds HfO₂ to HfO₂, which should shift nothing, yet its vacuum step lies 0.26 ± 0.05 V from that of the stack with no layer, for an unknown cause. So the zero of these shifts is unsure by about that much, and those from the blank were mostly more negative than the measured ones.", "threshold_shift_of_all_cells_V": {"mean": -1.179, "standard_error": 0.086, "cells": 127, "mean_from_the_stack_with_no_layer": -0.911}, "r2SCAN": {"vacuum_step_hafnia_less_silica_eV": -0.343, "slab_gap_eV": 3.135, "highest_filled_state_shares": {"Si": 0.0, "O": 0.95, "Hf": 0.05, "Ba": 0.0, "Yb": 0.0}, "lowest_empty_state_shares": {"Si": 0.02, "O": 0.31, "Hf": 0.06, "Ba": 0.56, "Yb": 0.05}, "threshold_shift_V": -0.508, "largest_force_left_eV_per_angstrom": 0.451, "dopants": {"Ba": {"effective_coordination_number": 5.49, "oxygen_bond_angstrom": 2.709, "share_of_its_oxygens_on_Si": 0.54, "share_of_its_oxygens_on_Hf": 0.5}, "Yb": {"effective_coordination_number": 5.13, "oxygen_bond_angstrom": 2.195, "share_of_its_oxygens_on_Si": 0.67, "share_of_its_oxygens_on_Hf": 0.33}}, "Si_O_Si_bridges": 43, "oxygens_on_one_Si": 11, "O_O_bonds": 0}, "structure_from_the_learned_potentials": {"cell_angstrom": [10.5, 10.5, 30.0], "elements": "Si O Si O O O O O O Si O O O O Si Si O Si O Si O O O O Si O Si Si O O Si O O Si Si Si O O O Si O Si O O O Si Si Si Si O O O O O O O O O O O Si Si O O Si O O Si O O O O O O O Hf Hf O O Hf O O O Hf O O Hf O Hf O O Hf O Hf O O Hf Hf O O Hf O O Hf O O O O Hf Hf Hf O O O O O Hf O Hf O O O O O O O O Hf Hf O O O Hf Hf Hf O O O O O O Hf Hf O O Ba O O O Ba O Yb O O Ba Ba O Ba Yb O Ba", "tags": "00010100001101010001111001111001111101100101001000011001000111011110001111212111112121212121211111221211212122221112212222211211122122121222122211111111111111111", "positions_angstrom": [[9.522, 5.212, 6.715], [1.116, 10.161, 7.925], [8.882, 2.516, 6.708], [1.872, 0.662, 15.129], [2.77, 6.05, 5.882], [7.916, 2.314, 12.986], [8.828, 3.955, 5.931], [6.67, 3.954, 9.281], [2.35, 8.626, 6.0], [1.227, 9.735, 6.336], [10.399, 2.448, 14.513], [0.139, 6.828, 10.39], [7.623, 1.512, 6.441], [4.49, 8.253, 10.416], [9.323, 7.994, 6.654], [3.167, 4.424, 9.535], [2.025, 3.406, 5.62], [4.542, 7.228, 9.165], [2.175, 1.933, 7.671], [2.73, 1.955, 11.588], [8.326, 0.95, 10.821], [0.09, 1.181, 9.436], [3.99, 1.404, 12.504], [5.944, 7.46, 8.347], [6.15, 8.318, 6.967], [1.464, 1.726, 12.62], [7.719, 7.183, 12.096], [9.503, 7.811, 9.732], [2.539, 1.033, 10.204], [8.635, 5.38, 8.082], [1.447, 2.0, 6.213], [6.39, 0.24, 12.582], [6.057, 2.355, 11.115], [4.85, 0.222, 13.222], [9.604, 3.317, 15.718], [0.269, 5.187, 10.644], [1.71, 0.561, 5.492], [4.19, 3.129, 9.377], [4.142, 9.333, 12.788], [3.375, 7.465, 6.451], [9.518, 6.581, 5.872], [7.194, 1.474, 11.845], [7.717, 8.217, 6.547], [4.168, 5.746, 9.84], [3.365, 7.484, 8.076], [2.111, 4.739, 6.596], [1.471, 1.972, 14.266], [8.258, 4.146, 9.058], [6.875, 0.624, 7.607], [3.033, 4.495, 7.892], [9.944, 7.774, 8.161], [5.012, 0.371, 14.817], [0.374, 5.102, 12.247], [5.924, 9.937, 7.059], [8.842, 2.826, 8.306], [9.767, 9.343, 10.211], [4.935, 7.755, 5.995], [0.576, 4.932, 7.094], [10.242, 9.147, 5.966], [2.974, 3.535, 11.346], [9.23, 0.295, 9.638], [5.679, 2.728, 9.586], [5.98, 1.523, 8.599], [8.112, 7.343, 10.468], [4.576, 7.954, 12.024], [9.283, 4.395, 10.366], [8.743, 7.986, 13.053], [1.67, 0.915, 8.823], [10.326, 1.927, 6.336], [8.086, 10.448, 8.452], [1.518, 4.716, 9.787], [3.505, 6.876, 12.516], [6.842, 9.775, 19.174], [9.714, 4.898, 19.374], [1.478, 4.676, 24.503], [10.179, 7.121, 20.328], [8.483, 6.121, 22.973], [8.752, 8.712, 20.351], [6.951, 7.131, 18.749], [7.715, 5.16, 19.228], [9.079, 4.611, 14.894], [0.887, 8.841, 20.09], [6.726, 2.285, 22.497], [10.307, 0.257, 20.04], [1.471, 2.232, 24.44], [7.527, 4.86, 17.273], [3.226, 3.528, 24.079], [7.596, 8.806, 16.395], [6.728, 3.535, 24.083], [2.506, 3.822, 20.063], [4.981, 9.926, 24.5], [2.932, 1.866, 19.746], [10.224, 7.528, 22.482], [3.401, 5.744, 19.946], [8.498, 0.942, 20.724], [3.249, 7.644, 19.186], [8.439, 8.796, 18.215], [3.013, 9.216, 20.502], [6.731, 10.255, 22.686], [8.483, 9.933, 24.497], [6.622, 1.231, 19.844], [3.231, 4.999, 22.688], [9.835, 10.216, 18.162], [6.645, 8.034, 20.549], [10.227, 10.254, 22.676], [7.106, 3.194, 19.248], [3.225, 2.278, 22.492], [1.465, 6.213, 20.803], [4.981, 0.87, 22.977], [10.23, 8.782, 24.066], [1.478, 0.866, 22.965], [10.219, 2.282, 22.486], [2.617, 3.065, 14.737], [4.37, 6.114, 15.765], [8.275, 6.292, 20.878], [8.479, 2.24, 24.449], [4.981, 6.117, 22.976], [5.949, 1.302, 17.86], [3.232, 8.78, 24.07], [6.741, 7.533, 22.491], [3.234, 7.526, 22.487], [3.232, 10.251, 22.679], [4.975, 4.678, 24.508], [0.689, 1.981, 19.261], [2.099, 5.421, 17.961], [1.48, 7.485, 24.435], [4.796, 1.35, 20.615], [0.82, 3.93, 18.727], [6.704, 3.009, 17.16], [8.49, 7.489, 24.448], [6.73, 5.006, 22.694], [4.959, 9.046, 20.756], [8.478, 0.874, 22.971], [1.48, 6.112, 22.969], [3.723, 4.715, 16.951], [4.973, 2.235, 24.453], [5.105, 3.336, 15.99], [4.986, 7.486, 24.446], [8.48, 4.683, 24.504], [10.229, 5.0, 22.683], [5.128, 6.264, 20.865], [6.736, 8.783, 24.076], [10.226, 3.529, 24.075], [1.481, 9.926, 24.49], [8.314, 2.362, 16.129], [7.202, 6.466, 15.356], [1.764, 0.538, 20.903], [0.12, 3.592, 16.893], [3.04, 2.628, 17.795], [4.374, 4.584, 13.282], [4.756, 4.992, 18.532], [3.65, 1.617, 16.051], [9.827, 7.341, 18.29], [3.135, 10.364, 18.806], [1.055, 7.757, 12.673], [1.449, 8.369, 17.511], [7.631, 5.611, 12.548], [5.064, 8.933, 17.542], [9.052, 4.116, 12.866], [6.145, 7.644, 12.378], [8.198, 0.072, 14.715]]}, "structure_after_r2SCAN": {"cell_angstrom": [10.5, 10.5, 30.0], "elements": "Si O Si O O O O O O Si O O O O Si Si O Si O Si O O O O Si O Si Si O O Si O O Si Si Si O O O Si O Si O O O Si Si Si Si O O O O O O O O O O O Si Si O O Si O O Si O O O O O O O Hf Hf O O Hf O O O Hf O O Hf O Hf O O Hf O Hf O O Hf Hf O O Hf O O Hf O O O O Hf Hf Hf O O O O O Hf O Hf O O O O O O O O Hf Hf O O O Hf Hf Hf O O O O O O Hf Hf O O Ba O O O Ba O Yb O O Ba Ba O Ba Yb O Ba", "tags": "00010100001101010001111001111001111101100101001000011001000111011110001111212111112121212121211111221211212122221112212222211211122122121222122211111111111111111", "positions_angstrom": [[9.522, 5.212, 6.715], [1.116, 10.161, 7.925], [8.882, 2.516, 6.708], [1.78, 0.991, 15.188], [2.77, 6.05, 5.882], [7.961, 2.405, 12.931], [8.828, 3.955, 5.931], [6.67, 3.954, 9.281], [2.35, 8.626, 6.0], [1.227, 9.735, 6.336], [10.484, 2.852, 14.396], [0.12, 6.825, 10.43], [7.623, 1.512, 6.441], [4.48, 8.32, 10.361], [9.323, 7.994, 6.654], [3.175, 4.413, 9.551], [2.025, 3.406, 5.62], [4.542, 7.228, 9.165], [2.175, 1.933, 7.671], [2.754, 2.011, 11.561], [8.317, 0.936, 10.841], [0.08, 1.177, 9.428], [4.014, 1.441, 12.44], [5.944, 7.46, 8.347], [6.15, 8.318, 6.967], [1.501, 1.866, 12.615], [7.633, 7.1, 11.928], [9.514, 7.817, 9.738], [2.525, 1.056, 10.204], [8.635, 5.38, 8.082], [1.447, 2.0, 6.213], [6.417, 0.332, 12.689], [6.068, 2.359, 11.104], [4.851, 0.299, 13.247], [9.722, 3.832, 15.555], [0.291, 5.19, 10.593], [1.71, 0.561, 5.492], [4.203, 3.122, 9.33], [4.21, 9.382, 12.811], [3.375, 7.465, 6.451], [9.518, 6.581, 5.872], [7.198, 1.494, 11.861], [7.717, 8.217, 6.547], [4.182, 5.751, 9.842], [3.365, 7.484, 8.076], [2.111, 4.739, 6.596], [1.54, 2.27, 14.226], [8.258, 4.146, 9.058], [6.875, 0.624, 7.607], [3.033, 4.495, 7.892], [9.944, 7.774, 8.161], [4.862, 0.493, 14.831], [0.409, 5.011, 12.183], [5.924, 9.937, 7.059], [8.842, 2.826, 8.306], [9.747, 9.345, 10.211], [4.935, 7.755, 5.995], [0.576, 4.932, 7.094], [10.242, 9.147, 5.966], [3.002, 3.59, 11.245], [9.221, 0.288, 9.65], [5.68, 2.726, 9.579], [5.98, 1.523, 8.599], [8.07, 7.323, 10.332], [4.524, 8.019, 11.975], [9.3, 4.394, 10.339], [8.731, 7.768, 12.897], [1.67, 0.915, 8.823], [10.326, 1.927, 6.336], [8.086, 10.448, 8.452], [1.514, 4.718, 9.725], [3.417, 6.953, 12.415], [7.031, 10.312, 18.805], [9.811, 5.486, 18.988], [1.626, 5.256, 24.066], [10.35, 7.703, 19.897], [8.631, 6.7, 22.536], [8.943, 9.276, 19.944], [7.156, 7.663, 18.34], [7.812, 5.672, 18.916], [9.19, 5.054, 14.632], [1.06, 9.45, 19.686], [6.874, 2.865, 22.06], [10.45, 0.828, 19.661], [1.619, 2.812, 24.003], [7.647, 5.301, 16.983], [3.375, 4.108, 23.642], [7.816, 9.346, 16.041], [6.876, 4.115, 23.646], [2.665, 4.451, 19.782], [5.129, 10.506, 24.062], [3.061, 2.52, 19.524], [10.373, 8.108, 22.045], [3.542, 6.364, 19.516], [8.65, 1.496, 20.321], [3.381, 8.271, 18.781], [8.618, 9.335, 17.865], [3.187, 9.836, 20.079], [6.879, 10.835, 22.249], [8.632, 10.512, 24.06], [6.742, 1.731, 19.541], [3.379, 5.579, 22.25], [9.965, 10.817, 17.772], [6.798, 8.565, 20.139], [10.376, 10.834, 22.238], [7.197, 3.685, 18.956], [3.374, 2.858, 22.054], [1.611, 6.798, 20.366], [5.129, 1.449, 22.54], [10.379, 9.361, 23.628], [1.627, 1.446, 22.527], [10.368, 2.862, 22.048], [2.725, 3.317, 14.612], [4.476, 6.39, 15.277], [8.422, 6.885, 20.469], [8.627, 2.82, 24.012], [5.129, 6.697, 22.539], [5.965, 1.812, 17.608], [3.38, 9.36, 23.632], [6.889, 8.113, 22.054], [3.382, 8.106, 22.05], [3.381, 10.831, 22.242], [5.123, 5.258, 24.07], [0.801, 2.613, 18.99], [2.276, 5.985, 17.643], [1.628, 8.065, 23.998], [4.905, 1.85, 20.293], [0.976, 4.543, 18.471], [6.796, 3.485, 16.911], [8.639, 8.069, 24.01], [6.878, 5.585, 22.256], [5.12, 9.616, 20.306], [8.627, 1.453, 22.534], [1.628, 6.692, 22.532], [3.824, 5.146, 16.622], [5.122, 2.815, 24.016], [5.178, 3.686, 15.756], [5.134, 8.065, 24.008], [8.628, 5.263, 24.067], [10.378, 5.579, 22.246], [5.3, 6.866, 20.418], [6.884, 9.362, 23.638], [10.374, 4.109, 23.638], [1.63, 10.506, 24.053], [8.456, 2.848, 15.975], [7.219, 6.951, 15.156], [1.923, 1.113, 20.493], [0.288, 4.199, 16.643], [3.092, 3.273, 17.572], [4.586, 4.728, 13.094], [4.909, 5.538, 18.146], [3.742, 1.926, 16.116], [10.072, 7.956, 17.878], [3.285, 11.025, 18.321], [0.951, 7.313, 13.049], [1.608, 9.192, 17.089], [7.461, 5.515, 12.29], [5.275, 9.477, 17.162], [9.026, 4.194, 12.744], [6.096, 7.622, 12.275], [8.866, 0.57, 14.657]]}, "run_times": ["melt and quench of 2 cells with the learned potential PET-MAD, 64 runs (161 atoms): 2,278 to 5,481 s each on 4 vCPUs (AMD EPYC, Intel Xeon).", "r²SCAN relaxation in VASP, 127 runs (161 atoms): 1,347 to 9,140 s each on 16 vCPUs (AMD EPYC, Intel Xeon).", "HSE06 single point in VASP, 4 runs (161 atoms): 1,898 to 2,344 s each on 16 vCPUs (AMD EPYC)."]}